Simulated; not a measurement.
{"formula": "Ba2ZnIn4Al3", "space_group": "P-4m2", "property": "orbital make-up of the electronic states", "method": {"name": "r²SCAN, with Löwdin's projections of the states", "program": "our DFT code", "known_error": "In our tests on 61 crystals, our DFT code and VASP agreed within 0.05 eV on a centre and 1 point on a share nine times in ten, but another choice of orbitals often changes a share by 10 to 60% of itself, and typically moves a centre by 0.1 eV, or by 0.3 for an early metal's d and 0.7 for a metal's p."}, "notes": ["Our DFT code projects the states on free atoms' orbitals, made orthogonal by Löwdin's method, and our own script averages over energy, so counts and shares are approximate.", "A shell's centre is the mean energy of the middle 80% of its filled states, over all its element's atoms, and its marks are the means around their 10% and 90% points. Its count includes its share of the bonds, so a formally empty shell has one too.", "In our tests against measurement (in arXiv:1505.05245 and arXiv:2007.11150), r²SCAN put the d states of Zn and Cd 1.6 to 3.2 eV too high.", "Energies are from the Fermi level, and states are counted down to −17 eV. A shell may have gaps between its marks, so its centre is a mean and needn't be a level. Weight in a distant band can pull a mark far out, and the centre too.", "Densities of states are of both spins, and are converged to about 5%, except beside narrow peaks and in dips. Those at the Fermi level are averaged over about 0.1 eV, so beside a steep edge they take in its tail.", "The rest of the states lies in shells that aren't named, such as most elements' outer s, or in no orbital, as between the atoms. Most metals' empty p shells aren't projected on, so their neighbours' counts and shares take in part of that weight.", "The empty d shell of Ba is projected on for the shares, and not for the counts.", "The d shell of Ba is wide enough to take in part of the neighbours' states, so its weight at the Fermi level can be too high.", "These states are calculated without spin–orbit coupling, which would split Ba 5p and In 5p."], "structure": {"cell": {"a": 4.753, "c": 11.666}, "sites": [["Ba", "2g", 0, 0.5, 0.245], ["Zn", "1a", 0, 0, 0], ["In", "1c", 0.5, 0.5, 0.5], ["In", "1d", 0, 0, 0.5], ["In", "2g", 0, 0.5, 0.8723], ["Al", "1b", 0.5, 0.5, 0], ["Al", "2g", 0, 0.5, 0.6361]], "relaxed_in": "r²SCAN", "starting_structure": "a calculated one from the Alexandria database"}, "values": {"filled_shells": {"Ba 5p": {"electrons_per_atom": 5.9, "centre_eV": -13.8, "lower_mark_eV": -13.9, "upper_mark_eV": -13.2}, "Zn 3d": {"electrons_per_atom": 10.0, "centre_eV": -7.35, "lower_mark_eV": -7.5, "upper_mark_eV": -7.1}, "In 5s": {"electrons_per_atom": 1.2, "centre_eV": -5.79, "lower_mark_eV": -8.3, "upper_mark_eV": -2.1}, "In 5p": {"electrons_per_atom": 2.5, "centre_eV": -2.64, "lower_mark_eV": -7.0, "upper_mark_eV": -0.6}, "Al 3p": {"electrons_per_atom": 2.4, "centre_eV": -2.85, "lower_mark_eV": -7.7, "upper_mark_eV": -0.7}}, "states_at_the_fermi_level_per_eV_per_atom": 0.31, "mean_states_per_eV_per_atom_in_ranges_from_the_fermi_level": {"−1.5 to 0 eV": 0.46, "−0.3 to 0 eV": 0.32, "0 to 0.3 eV": 0.25, "0 to 1.5 eV": 0.34}, "shares_at_the_fermi_level_percent": {"In 5p": 38, "Al 3p": 23, "Ba 5d": 19, "In 5s": 7, "the rest": 13}, "states_at_the_fermi_level_per_eV_per_atom_of_its_element": {"Ba 5d": 0.29, "Zn 3d": 0.008, "In 5s": 0.051, "In 5p": 0.3, "Al 3p": 0.24}}, "ground_state": {"method": "r²SCAN", "program": "our DFT code", "energy_above_hull_meV_per_atom": 24, "magnetic_order": "none"}, "notes_on_the_results": {"notes": ["Within 1.5 eV of the Fermi level the density of states, per eV and atom and averaged over about 0.1 eV, is highest (0.62) at −1.00 eV. It stays above half of that from −2.68 to −0.23 eV, which reaches beyond those 1.5 eV. Within 1.5 eV of the Fermi level it is lowest (0.14) at +0.40 eV."]}, "run_times": {"this_property": ["Our DFT code, r²SCAN single point with density of states, 2 runs (10 atoms, 192 k-points, 1,176-point k-mesh for the density of states): 25 to 28 s each on 16 vCPUs (AMD EPYC).", "Of these, the runs added for the analysis of the shells (methods run: r²SCAN) used 6.7 vCPU-minutes.", "Of these, the runs added for the analysis of the Fermi level (methods run: r²SCAN) used 7.5 vCPU-minutes.", "A calculation may also rest on runs that weren't added for it."]}}